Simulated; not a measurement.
{"title": "CH₃* + H* → CH₄(g), at the two atoms of one dimer (Ga–CH₃ and P–H) on GaP(001)-2×4 with mixed dimers", "sort": "recombinative desorption", "process": "epitaxy on GaP from the vapour, or its doping, pretreatment or contamination", "equation": "CH₃* + H* → CH₄(g)", "surface": "GaP(001)-2×4 with mixed dimers: one Ga–P dimer on a whole layer of paired Ga atoms. It is clean but for the reacting site. The site is the two atoms of one dimer (Ga and P), of which the first bears CH₃ and the second H. In the equation, * marks a group on the surface.", "series": [{"series": "recombinative desorption, as the crystal changes (reaction: CH₃* + H* → CH₄(g); face: (001)-2×4 with mixed dimers; cover of the other sites: none; site: the two atoms of one dimer)", "what_changes": "the crystal", "here": "GaP, at the two atoms of one dimer (Ga–CH₃ and P–H)"}, {"series": "recombinative desorption, as the reaction changes (crystal: GaP; face: (001)-2×4 with mixed dimers; cover of the other sites: none; site: the two atoms of one dimer)", "what_changes": "the reaction", "here": "CH₃* + H* → CH₄(g), at the two atoms of one dimer (Ga–CH₃ and P–H)"}, {"series": "recombinative desorption, as the face changes (reaction: CH₃* + H* → CH₄(g); crystal: GaP; cover of the other sites: none)", "what_changes": "the face", "here": "(001)-2×4 with mixed dimers, at the two atoms of one dimer (Ga–CH₃ and P–H)"}], "method": {"slab": "The slab has 7 atomic layers, and was built at the bulk's r²SCAN+rVV10 lattice constants. Its lowest two layers are held, as is the underside's ending of H on three dangling bonds in four. The top's reconstruction and cover were chosen, and weren't tested against others. For this record DFT relaxed all but the 56 held atoms of the slab's 129 (Ga₅₀P₅₀CH₂₈), in a periodic cell of 15.38 by 15.38 Å at 90° (2.36 nm²) that is 25 Å high.", "dft": "Plane-wave PAW DFT in our DFT code, with a cutoff of 510 eV (around which the plane waves fade out), the single k-point (0.25, 0.25), Gaussian smearing of 0.02 eV and a dipole correction. Each gas is one molecule in a box, at the same cutoff. Structures were converged on r²SCAN+rVV10's own forces, to 0.03 eV/Å unless a doubt says otherwise, by our optimiser, in which a learned potential only chooses the next point. Each energy is then a single point with a search for lower electronic states, magnetic ones included. The values in HSE06-D3(BJ), rev-vdW-DF2, RPBE and ωB97M-V are such single points on r²SCAN+rVV10's structures, and not those methods' own minima or saddles. RPBE has no dispersion term, so can put a state that dispersion binds, as it does a large adsorbed molecule, far too high.", "search": "Paths were searched with the potential PET-MAD (PET-MAD-S 1.6, learned from r²SCAN without spin), with D3(BJ) added. From 1 choice of reacting atoms it relaxed 95 poses with the bonds half made, tried to climb from 1 of them to saddles, and drove the bonds from 10 other starts, and found 10 paths, repeats included. 2 of the lowest paths were then tried in DFT. The record gives one that runs downhill from the gas if there is one, and otherwise the lowest, preferring those without side reactions. Each saddle has a negative curvature in DFT, and was followed down on both sides. A lower path, or another reaction altogether, may exist.", "zero_point_terms": "They are harmonic, from the vibrations of 11 atoms at and around the reacting bonds, with all the others held. Each is for r²SCAN+rVV10's own states, and needn't suit a method whose value is between others.", "warnings": "The optimiser's points go through the program's interface for dynamics, which can warn of a trajectory's energy whenever the search jumps to an unrelated structure. A real change of electronic state at a given structure shows against its single point, and is then listed as a doubt."}, "known_errors": ["This sort of step missed our check against measurements. Against 6 measured barriers to the desorption of H₂ from Si, Ge and diamond, and of HCl and HBr from Ge, with zero-point terms added and the lowest of our mechanisms for each, r²SCAN+rVV10 was off by 0.33 eV on average (15% of their mean size), and too high in 4. On the same structures the error was 0.34 eV (15%) in HSE06-D3(BJ), 0.43 eV (19%) in rev-vdW-DF2, 0.49 eV (21%) in RPBE. Of 8 differences over 0.3 eV between those cases, r²SCAN+rVV10 had the right sign in 8, and was off by 0.63 eV (39%) on average. Most of the references rest on desorption peaks with an assumed prefactor, and are uncertain by about 15%. The largest misses, on diamond, are each for one mechanism. ", "In 94 random steps of this kind, a second search with two to four times the tries found a path more than 0.1 eV lower, or one with no barrier, in 6, where barriers averaged 1.0 eV. Six slower ones hadn't ended, and neither search can find a mechanism that wasn't among its routes.", "On our structures, mostly of non-metals, VASP's single points repeated 133 of r²SCAN+rVV10's barriers to 0.008 eV on average (1% of their mean size), and 159 reaction energies to 0.012 eV (1%). A finer k-mesh moved such values by under 0.01 eV on average (under 1%), and by 0.17 eV at most.", "Energies are electronic ones, extrapolated to no smearing, with no zero-point, thermal or entropy terms and no spin–orbit coupling. They hold for this slab and coverage, and the slab's size wasn't varied for this case."], "doubts": ["Some of these results are doubtful; see the notes after them."], "reacting_bonds": {"site_and_mechanism": "the two groups join and leave", "bonds_to_form": ["C126–H125"], "bonds_to_break": ["Ga2–C126", "P3–H125"]}, "outcome": "One saddle was found on the path.", "values": [{"quantity": "barrier", "definition": "The energy of the saddle less that of the surface before the step. The path itself starts 0.45 eV above the latter, and no barrier between those two was calculated.", "eV": {"r²SCAN+rVV10": 1.6, "HSE06-D3(BJ)": 1.67, "rev-vdW-DF2": 1.57, "RPBE": 1.6, "ωB97M-V": 1.88}, "agreement": "The slab's 4 methods with dispersion span 0.31 eV, or 19% of r²SCAN+rVV10's value.", "zero_point_term_to_add_eV": {"r²SCAN+rVV10": -0.09}}, {"quantity": "reverse barrier", "definition": "The energy of the saddle less that of the path's end.", "eV": {"r²SCAN+rVV10": 1.55, "HSE06-D3(BJ)": 1.62, "rev-vdW-DF2": 1.61, "RPBE": 1.73, "ωB97M-V": 1.82}, "agreement": "The slab's 4 methods with dispersion span 0.27 eV, or 17% of r²SCAN+rVV10's value.", "zero_point_term_to_add_eV": {"r²SCAN+rVV10": -0.14}}, {"quantity": "reaction energy", "definition": "The energy of the products apart less that of the surface before the step. It's negative where the step releases energy. The surface after is the lowest of 2 relaxed forms.", "eV": {"r²SCAN+rVV10": 0.18, "HSE06-D3(BJ)": 0.2, "rev-vdW-DF2": 0.06, "RPBE": -0.2, "ωB97M-V": 0.21}, "agreement": "The slab's 4 methods with dispersion agree on the sign, and span 0.15 eV, or 83% of r²SCAN+rVV10's value. RPBE, without dispersion, has the opposite sign to r²SCAN+rVV10.", "zero_point_term_to_add_eV": {"r²SCAN+rVV10": 0.02}}, {"quantity": "reaction energy before anything leaves", "definition": "The energy of the path's end less that of the surface before the step.", "eV": {"r²SCAN+rVV10": 0.05, "HSE06-D3(BJ)": 0.05, "rev-vdW-DF2": -0.04, "RPBE": -0.13, "ωB97M-V": 0.06}, "agreement": "The slab's 4 methods with dispersion disagree on the sign, and span 0.10 eV. RPBE, without dispersion, has the opposite sign to r²SCAN+rVV10.", "zero_point_term_to_add_eV": {"r²SCAN+rVV10": 0.05}}, {"quantity": "desorption energy of what leaves", "definition": "The energy of the products apart less that of the path's end. It includes the surface's relaxation afterwards, and no barrier to it was searched for.", "eV": {"r²SCAN+rVV10": 0.13, "HSE06-D3(BJ)": 0.15, "rev-vdW-DF2": 0.1, "RPBE": -0.07, "ωB97M-V": 0.15}, "agreement": "The slab's 4 methods with dispersion agree on the sign, and span 0.05 eV, or 38% of r²SCAN+rVV10's value. RPBE, without dispersion, has the opposite sign to r²SCAN+rVV10.", "zero_point_term_to_add_eV": {"r²SCAN+rVV10": -0.02}}], "rate_constants": {"about": "log₁₀ of rates in s⁻¹ over one saddle at one site, by harmonic transition-state theory. Each takes its method's energies, and r²SCAN+rVV10's quantum vibrations of the atoms that the zero-point terms cover, with those under 50 cm⁻¹ raised to that. The spread is that of the methods with dispersion. It isn't the whole error, since tunnelling, other paths, anharmonic motion and the other atoms' entropy are left out. None is given where a barrier is too low for the theory, or from a molecule that the method binds by under 3kT. They haven't been checked against measurements, and aren't rates of growth or etching.", "tables": [{"of": "From the surface before the step over the saddle.", "rates": [{"celsius": 400, "log10_per_second": {"r²SCAN+rVV10": 1.5, "HSE06-D3(BJ)": 1.0, "rev-vdW-DF2": 1.8, "RPBE": 1.6, "ωB97M-V": -0.5}, "spread_in_decades": 2.3}, {"celsius": 550, "log10_per_second": {"r²SCAN+rVV10": 3.6, "HSE06-D3(BJ)": 3.2, "rev-vdW-DF2": 3.9, "RPBE": 3.7, "ωB97M-V": 1.9}, "spread_in_decades": 2.0}, {"celsius": 700, "log10_per_second": {"r²SCAN+rVV10": 5.1, "HSE06-D3(BJ)": 4.8, "rev-vdW-DF2": 5.3, "RPBE": 5.1, "ωB97M-V": 3.7}, "spread_in_decades": 1.6}]}]}, "states": {"about": "All of these are r²SCAN+rVV10's, unless a key names another method. An atom's number is its place in the cell, and a bonded neighbour is any atom within about 1.3 times the sum of the covalent radii, which at a saddle can be a mere contact. Energies count from the surface before the step, with any arriving gas far away. An imaginary wavenumber is from DFT's curvature along a direction that the optimiser's model gave, so its size is a lower limit. Stiff vibrations are the harmonic ones above 1300 cm⁻¹, of the atoms around the reacting bonds alone. A slab's gap and edges are those of the whole thin slab at its k-points, surface states and underside included, so they aren't the material's own. Those points omit Γ, so they can overstate even the slab's gap, and serve only to compare states. Where a molecule has no bound empty level, its LUMO is a state of its box. The dipole is the whole cell's, and is positive where its positive end is on top.", "in_order": [{"state": "the surface before the step", "is": "a minimum", "energy_eV": 0.0, "lengths_Å": {"C126–H125": 3.67, "Ga2–C126": 1.97, "P3–H125": 1.42}, "stiff_vibrations_per_cm": [1452, 1453, 2391, 3030, 3114, 3118], "bonded_neighbours_Å": {"Ga2": "C126 1.97, Ga11 2.53, Ga10 2.53, P3 2.53", "P3": "H125 1.42, Ga15 2.43, Ga14 2.43, Ga2 2.53", "H125": "P3 1.42", "C126": "H129 1.09, H128 1.09, H127 1.09, Ga2 1.97"}, "bader_charges_e": {"Ga2": 0.69, "P3": -0.08, "H125": -0.5, "C126": -0.38}, "gap_eV": {"r²SCAN+rVV10": 1.47, "HSE06-D3(BJ)": 1.93}, "band_edges_from_the_vacuum_eV": {"r²SCAN+rVV10": {"highest_filled": -4.82, "lowest_empty": -3.34}, "HSE06-D3(BJ)": {"highest_filled": -5.0, "lowest_empty": -3.06}}, "dipole_e_Å": -0.19}, {"state": "the path's start", "is": "a minimum", "energy_eV": 0.45, "lengths_Å": {"C126–H125": 3.08, "Ga2–C126": 1.96, "P3–H125": 1.44}, "other_bonds_since_the_reactants": "Ga2–P3 parted"}, {"state": "the saddle", "is": "a saddle", "energy_eV": 1.6, "lengths_Å": {"C126–H125": 1.54, "Ga2–C126": 2.17, "P3–H125": 1.7}, "angles_deg": {"Ga2–C126–H125": 56, "P3–H125–C126": 173}, "imaginary_wavenumber_per_cm": 1195, "stiff_vibrations_per_cm": [1348, 1443, 1458, 3007, 3085, 3134], "bonded_neighbours_Å": {"Ga2": "H125 1.83, C126 2.17, Ga11 2.50, Ga10 2.51, P3 2.57", "P3": "H125 1.70, Ga15 2.39, Ga14 2.39, Ga2 2.57", "H125": "P3 1.70, Ga2 1.83", "C126": "H128 1.09, H129 1.09, H127 1.10, Ga2 2.17"}, "bader_charges_e": {"Ga2": 0.57, "P3": -0.77, "H125": 0.11, "C126": -0.39}, "gap_eV": {"r²SCAN+rVV10": 1.5, "HSE06-D3(BJ)": 1.97}, "dipole_e_Å": -0.13}, {"state": "the path's end", "is": "a minimum", "energy_eV": 0.05, "lengths_Å": {"C126–H125": 1.09, "Ga2–C126": 3.2, "P3–H125": 3.37}, "stiff_vibrations_per_cm": [1328, 1337, 1554, 1559, 3016, 3112, 3131, 3155], "bonded_neighbours_Å": {"Ga2": "P3 2.38, Ga11 2.51, Ga10 2.51", "P3": "Ga2 2.38, Ga15 2.39, Ga14 2.39", "H125": "C126 1.09", "C126": "H128 1.09, H129 1.09, H127 1.09, H125 1.09"}, "bader_charges_e": {"Ga2": 0.45, "P3": -0.79, "H125": -0.01, "C126": -0.01}, "gap_eV": {"r²SCAN+rVV10": 1.49, "HSE06-D3(BJ)": 1.95}, "dipole_e_Å": -0.2}, {"state": "the surface after the step", "is": "a minimum", "bonded_neighbours_Å": {"Ga2": "P3 2.37, Ga11 2.51, Ga10 2.51", "P3": "Ga2 2.37, Ga15 2.38, Ga14 2.39"}, "bader_charges_e": {"Ga2": 0.42, "P3": -0.79}, "gap_eV": {"r²SCAN+rVV10": 1.49, "HSE06-D3(BJ)": 1.94}, "band_edges_from_the_vacuum_eV": {"r²SCAN+rVV10": {"highest_filled": -4.89, "lowest_empty": -3.41}, "HSE06-D3(BJ)": {"highest_filled": -5.05, "lowest_empty": -3.11}}, "dipole_e_Å": -0.3}, {"state": "the leaving gas", "is": "a molecule of CH₄", "lengths_Å": {"C126–H125": 1.09}, "bonded_neighbours_Å": {"H125": "C126 1.09", "C126": "H129 1.09, H125 1.09, H127 1.09, H128 1.09"}, "bader_charges_e": {"H125": 0.0, "C126": 0.02}, "homo_lumo_gap_eV": {"r²SCAN+rVV10": 9.74, "HSE06-D3(BJ)": 10.18}}]}, "structures": {"about": "Positions in Å of the reacting groups and the atoms that hold them, with the vacuum along +z. The slab is periodic in its plane, so two bonded atoms may be printed a cell apart. The minima and saddles are r²SCAN+rVV10's.", "the path's start": "Ga2 7.75 5.81 15.23; P3 7.75 9.63 15.13; Ga10 5.70 5.76 13.79; Ga11 9.79 5.78 13.79; Ga14 5.91 9.60 13.60; Ga15 9.59 9.59 13.60; H125 7.74 8.21 15.35; C126 7.75 5.75 17.20; H127 7.75 4.70 17.49; H128 8.64 6.23 17.61; H129 6.86 6.22 17.61", "the saddle": "Ga2 7.75 6.58 14.97; P3 7.75 9.14 15.00; Ga10 5.67 5.84 13.79; Ga11 9.83 5.86 13.79; Ga14 5.85 9.53 13.60; Ga15 9.64 9.51 13.60; H125 7.75 7.94 16.20; C126 7.75 6.72 17.14; H127 7.75 5.63 17.22; H128 8.65 7.08 17.64; H129 6.86 7.08 17.65", "the path's end": "Ga2 7.75 6.77 14.73; P3 7.75 9.12 15.12; Ga10 5.63 5.82 13.79; Ga11 9.87 5.84 13.79; Ga14 5.94 9.54 13.61; Ga15 9.55 9.52 13.61; H125 7.77 6.68 17.44; C126 7.77 5.63 17.72; H127 7.76 4.99 16.84; H128 8.67 5.42 18.29; H129 6.89 5.43 18.32"}, "notes_on_the_results": {"doubts": ["As relaxed, the path's start differs from the surface as it was built and described: it has lost 1 Ga–P bond.", "The path's start lies 0.45 eV above the surface before the step. No path up to it was converged, so a higher saddle may lie there."]}, "run_times": ["relaxations with the learned potential PET-MAD and D3(BJ) (129 atoms): 56 s on 8 vCPUs (Intel Xeon).", "search for the step's paths with the learned potential PET-MAD and D3(BJ) (129 atoms): 1,386 s on 16 vCPUs (AMD EPYC).", "r²SCAN+rVV10 relaxation in our DFT code, with the learned potential PET-MAD choosing the steps, 3 runs (124 to 129 atoms): 155 to 337 s each on 16 vCPUs (Intel Xeon, Intel Xeon 6975P-C).", "r²SCAN+rVV10 single point in our DFT code, with a search for lower electronic states, 7 runs (124 to 129 atoms): 132 to 279 s each on 16 vCPUs (AMD EPYC, Intel Xeon).", "r²SCAN+rVV10 search for saddles and their ends in our DFT code, with the learned potential PET-MAD choosing the steps (129 atoms): 882 s on 16 vCPUs (AMD EPYC).", "r²SCAN+rVV10 relaxation of a molecule in our DFT code, with the learned potential PET-MAD choosing the steps (5 atoms): 32 s on 8 vCPUs (Intel Xeon).", "r²SCAN+rVV10 single point of a molecule in our DFT code, with a search for lower electronic states (5 atoms): 41 s on 8 vCPUs (Intel Xeon).", "rev-vdW-DF2 single point of a molecule in our DFT code, with a search for lower electronic states (5 atoms): 30 s on 8 vCPUs (Intel Xeon).", "RPBE single point of a molecule in our DFT code, with a search for lower electronic states (5 atoms): 17 s on 8 vCPUs (Intel Xeon).", "HSE06-D3(BJ) single point of a molecule in our DFT code, with a search for lower electronic states (5 atoms): 30 s on 8 vCPUs (Intel Xeon).", "ωB97M-V single point of a molecule in our DFT code, with a search for lower electronic states (5 atoms): 78 s on 8 vCPUs (Intel Xeon).", "rev-vdW-DF2 single point in our DFT code, with a search for lower electronic states (129 atoms): 304 s on 16 vCPUs (Intel Xeon).", "RPBE single point in our DFT code, with a search for lower electronic states (129 atoms): 86 s on 16 vCPUs (AMD EPYC).", "HSE06-D3(BJ) single point in our DFT code, with a search for lower electronic states (129 atoms): 1,028 s on 16 vCPUs (AMD EPYC).", "a run of our DFT code that needed more memory, 2 runs (124 to 129 atoms): 1,125 to 1,296 s each on 16 vCPUs (AMD EPYC).", "ωB97M-V single point in our DFT code, with a search for lower electronic states (129 atoms): 3,975 s on 32 vCPUs (AMD EPYC 9755).", "rev-vdW-DF2 single points on 3 structures in our DFT code, with a search for lower electronic states (129 atoms): 323 s on 16 vCPUs (Intel Xeon).", "RPBE single points on 3 structures in our DFT code, with a search for lower electronic states (129 atoms): 242 s on 16 vCPUs (AMD EPYC).", "HSE06-D3(BJ) single points on 3 structures in our DFT code, with a search for lower electronic states (129 atoms): 4,101 s on 16 vCPUs (AMD EPYC).", "ωB97M-V single points on 3 structures in our DFT code, with a search for lower electronic states (129 atoms): 10,492 s on 32 vCPUs (AMD EPYC 9755).", "r²SCAN+rVV10 force constants by finite differences in our DFT code, 4 runs (124 to 129 atoms): 984 to 2,722 s each on 16 vCPUs (AMD EPYC, Intel Xeon).", "r²SCAN+rVV10 force constants by finite differences in our DFT code (5 atoms): 127 s on 8 vCPUs (Intel Xeon)."]}